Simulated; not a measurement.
{"formula": "RbBa2PaS5", "space_group": "Immm", "property": "Bader charges", "method": {"name": "r²SCAN+rVV10, with Bader's analysis of the density", "program": "our DFT code", "known_error": "In our tests on over 100 crystals, our DFT code's and VASP's mean charges of an element differed by 0.01 e in the median, and by about 0.3 e at most, in perchlorates, where our DFT code's match a calculation with all the electrons."}, "notes": ["Sites are numbered by element in the order of the structure's list, and are given only where an element's atoms differ by 0.05 e or more.", "A Bader charge is not an oxidation state: in a salt it's usually smaller, and in an alloy it also counts how the atoms share the space.", "Our own script averages the atoms' charges, and gives any maximum of the density on a bond between two like atoms of a non-metal or metalloid to those atoms.", "The values leave out spin–orbit coupling.", "The remaining notes are on the crystal's structure and ground state.", "Few compounds of Pa have been made, so a missing competing phase is likelier than usual.", "The gap in r²SCAN+rVV10 is typically 20 to 30% too narrow, by our tests.", "With spin–orbit coupling a gap in r²SCAN+rVV10 is usually too narrow, so it needn't be nearer the real one than the gap without."], "structure": {"cell": {"a": 5.177, "b": 7.603, "c": 14.829}, "sites": [["Rb", "2a", 0, 0, 0], ["Ba", "4j", 0.5, 0, 0.2876], ["Pa", "2c", 0.5, 0.5, 0], ["S", "2d", 0.5, 0, 0.5], ["S", "8l", 0, 0.2329, 0.3686]], "relaxed_in": "r²SCAN+rVV10", "starting_structure": "a calculated one from the Alexandria database"}, "values": {"mean_charges_e": {"Rb": 0.86, "Ba": 1.49, "Pa": 2.33, "S": -1.23}, "charges_of_unlike_sites_e": {"S1": -1.16, "S2": -1.25}, "mean_basin_volumes_Å3": {"Rb": 32.0, "Ba": 28.6, "Pa": 18.2, "S": 36.0}}, "ground_state": {"method": "r²SCAN+rVV10", "program": "our DFT code", "energy_above_hull_meV_per_atom": 17, "magnetic_order": "none"}, "run_times": {"this_property": ["Our DFT code, r²SCAN+rVV10 single point with Bader charges (9 atoms, 135 k-points): 76 s on 4 vCPUs (Intel Xeon)."]}}